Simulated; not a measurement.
{"material": "amorphous SiO₂/largely crystalline HfO₂ with an oxide layer of 75% Mo and 25% Ba", "family": "dipole layers between amorphous silica and largely crystalline hafnia", "design": {"dopant": "Mo", "codopant": "Ba", "share": 25}, "added_cations_1e14_per_cm2": {"Ba": 1.81, "Mo": 5.44}, "method": "Learned potentials made this structure. NEP89 quenched the two films, and PET-MAD relaxed them, and then, with every mass set to 25 u, melted the middle of the stack at 5000 K, held it at 3200 K for 4.5 ps, cooled it to 1400 K in 9 ps and then to 100 K, and relaxed it. r²SCAN at 500 eV (PAW, Γ point, dipole correction) then relaxed it for up to 12 steps, towards 0.12 eV/Å. Atoms tagged 0 stayed where the potentials put them, and those tagged 2 moved as one body. The undoped stacks' and crystalline oxides' values were calculated beforehand in the DFT code, with the same PAW files. A threshold shift is the vacuum step of a blank, which is the same stack with a layer of HfO₂, less this stack's.", "check_against_measurements": "This method missed its check: for six elements, differences between mean shifts were 0.32 V off, where 0.25 was allowed and predicting no change gives 0.44. That supports a large change's direction, and not its size. The other quantities are unchecked. No measured shift was compared for Ba. No measured shift was compared for Mo.", "limits": "There is no silicon channel, gate metal or fixed charge, and the layer was put at the interface by hand. The potentials have no explicit long-range electrostatics. PET-MAD's energies favour large dipoles more than r²SCAN's do, so it probably exaggerates differences between layers. The slab's free faces can set its gap. The melt's height is fixed by an assumed volume for each oxide, which the added thickness mostly repeats.", "note": "This is one small glass. Its step scatters from glass to glass by 0.6 to 1.2 V, depending on the layer, so only the mean of many is a prediction. A state's shares are as the DFT code divides it among the atoms, and another division would give other shares.", "zero_of_the_shifts": "The blank only adds HfO₂ to HfO₂, which should shift nothing, yet its vacuum step lies 0.26 ± 0.05 V from that of the stack with no layer, for an unknown cause. So the zero of these shifts is unsure by about that much, and those from the blank were mostly more negative than the measured ones.", "threshold_shift_of_all_cells_V": {"mean": -0.727, "standard_error": 0.089, "cells": 125, "mean_from_the_stack_with_no_layer": -0.458}, "r2SCAN": {"vacuum_step_hafnia_less_silica_eV": -1.927, "slab_gap_eV": 2.614, "highest_filled_state_shares": {"Si": 0.04, "O": 0.94, "Hf": 0.0, "Mo": 0.0, "Ba": 0.02}, "lowest_empty_state_shares": {"Si": 0.01, "O": 0.41, "Hf": 0.02, "Mo": 0.56, "Ba": 0.0}, "threshold_shift_V": 0.095, "largest_force_left_eV_per_angstrom": 2.72, "dopants": {"Ba": {"effective_coordination_number": 5.95, "oxygen_bond_angstrom": 2.825, "share_of_its_oxygens_on_Si": 0.29, "share_of_its_oxygens_on_Hf": 0.29}, "Mo": {"effective_coordination_number": 3.76, "oxygen_bond_angstrom": 1.778, "share_of_its_oxygens_on_Si": 0.21, "share_of_its_oxygens_on_Hf": 0.33}}, "Si_O_Si_bridges": 45, "oxygens_on_one_Si": 6, "O_O_bonds": 0}, "structure_from_the_learned_potentials": {"cell_angstrom": [10.5, 10.5, 31.0], "elements": "Si O O O O Si O Si O O O O O O O O Si O O O O Si Si O Si Si Si Si O O O O O O O O O Si O O O Si Si O O O Si O Si Si Si Si O O Si O O O O O O O Si Si O O Si Si O Si O O Hf O O O Hf O O Hf O Hf Hf Hf O O O Hf Hf Hf O O O O O O O O O O O Hf O Hf Hf O O O Hf Hf O Hf O Hf O O O O O Hf Hf O O O O O Hf O O O O Hf Hf O Hf O O O O O O O Hf Hf O O O Mo O O O O O Mo O Mo O Ba O Mo Ba O O Mo O Mo O O O O O O", "tags": "1111100110011010000000000111011101111111110010011001101101101011000000012121111111212112121212121221222211211111112122222122211122122111222212221111111111111111111111111111", "positions_angstrom": [[1.894, 8.374, 12.547], [6.193, 4.846, 11.799], [8.906, 9.882, 13.004], [2.702, 7.164, 11.814], [4.093, 0.167, 10.492], [8.188, 0.898, 6.99], [1.486, 5.811, 5.342], [2.748, 0.437, 11.366], [0.78, 5.443, 12.219], [5.612, 6.841, 7.338], [10.018, 4.666, 8.601], [7.976, 3.439, 9.945], [1.478, 1.357, 16.499], [2.063, 1.444, 7.962], [8.725, 8.888, 10.613], [3.98, 1.221, 6.013], [5.26, 0.381, 6.584], [0.76, 6.857, 7.657], [5.217, 0.581, 8.184], [10.128, 4.132, 6.094], [8.543, 2.496, 7.317], [6.962, 6.324, 8.137], [1.515, 7.2, 6.251], [6.756, 0.891, 6.178], [4.861, 9.972, 9.292], [2.19, 5.695, 11.388], [8.968, 2.161, 10.3], [8.746, 0.31, 14.319], [9.312, 0.175, 6.016], [2.572, 1.82, 12.082], [8.706, 5.542, 11.104], [3.429, 4.646, 11.66], [3.102, 7.544, 6.464], [0.499, 8.672, 11.795], [5.392, 2.654, 10.964], [2.724, 9.732, 12.49], [6.25, 9.393, 9.906], [8.958, 2.912, 13.048], [1.584, 0.114, 10.236], [10.126, 1.582, 9.323], [6.524, 5.564, 9.467], [6.526, 1.672, 11.63], [1.259, 4.335, 6.055], [4.125, 8.691, 8.599], [1.722, 5.675, 9.856], [7.865, 5.227, 7.271], [2.407, 1.551, 6.331], [9.248, 7.215, 12.856], [9.652, 5.694, 12.414], [0.943, 5.465, 8.478], [9.067, 4.085, 7.35], [7.741, 9.147, 9.339], [8.782, 2.952, 18.126], [0.387, 9.993, 7.881], [9.413, 8.659, 12.06], [9.612, 10.077, 15.488], [1.448, 0.438, 5.635], [7.738, 1.113, 10.698], [7.375, 2.628, 12.763], [7.754, 7.709, 8.569], [9.752, 2.575, 11.668], [8.077, 10.421, 8.336], [7.345, 4.81, 10.623], [4.866, 3.885, 11.941], [0.643, 8.482, 5.698], [5.111, 9.277, 6.259], [0.287, 9.986, 6.257], [4.492, 8.036, 7.142], [2.027, 2.975, 5.598], [0.948, 0.635, 8.882], [1.867, 4.512, 7.558], [4.752, 3.238, 13.448], [8.513, 9.729, 24.12], [2.879, 2.774, 22.061], [4.632, 9.722, 25.606], [8.149, 2.703, 21.949], [1.458, 0.989, 21.824], [5.622, 6.427, 21.371], [8.203, 0.924, 20.051], [4.002, 6.023, 20.198], [4.481, 6.586, 18.248], [6.788, 7.989, 21.792], [0.678, 0.968, 25.217], [4.035, 9.896, 20.259], [7.398, 0.98, 23.837], [5.659, 2.688, 21.827], [10.352, 7.436, 16.21], [5.93, 0.975, 25.23], [9.348, 6.229, 20.307], [3.27, 6.214, 24.126], [5.235, 4.375, 20.082], [1.823, 9.716, 25.644], [2.895, 6.219, 21.974], [4.632, 6.217, 25.608], [7.975, 4.462, 20.127], [1.825, 6.213, 25.645], [2.76, 0.988, 20.31], [7.078, 6.229, 25.658], [1.828, 2.714, 25.644], [10.497, 4.524, 20.044], [4.682, 4.473, 23.643], [0.68, 7.966, 25.221], [4.678, 0.97, 23.645], [0.68, 4.466, 25.22], [4.072, 2.752, 20.374], [8.139, 9.751, 22.036], [4.635, 2.725, 25.6], [8.901, 6.19, 18.324], [9.317, 2.831, 20.117], [1.526, 7.965, 21.492], [2.272, 7.528, 17.075], [6.776, 1.003, 21.538], [5.335, 1.119, 19.931], [1.376, 4.474, 21.597], [9.925, 0.98, 23.633], [2.71, 4.451, 20.084], [9.93, 7.974, 23.638], [4.683, 7.965, 23.648], [9.883, 9.729, 25.591], [5.929, 4.476, 25.232], [8.516, 6.229, 24.126], [3.059, 7.987, 20.077], [7.4, 7.977, 23.84], [7.078, 2.727, 25.652], [7.075, 9.727, 25.65], [2.806, 10.003, 18.202], [6.662, 4.473, 21.594], [5.645, 9.634, 21.486], [2.152, 0.966, 23.829], [9.884, 6.224, 25.599], [0.36, 2.605, 21.56], [8.514, 2.73, 24.122], [3.268, 9.716, 24.127], [2.866, 9.672, 22.05], [9.255, 9.532, 20.204], [6.455, 4.581, 17.643], [9.927, 4.477, 23.637], [2.156, 7.964, 23.836], [7.4, 4.482, 23.842], [2.152, 4.465, 23.831], [3.263, 2.407, 18.32], [9.886, 2.725, 25.593], [5.931, 7.973, 25.235], [3.268, 2.717, 24.122], [8.548, 4.828, 15.916], [5.14, 9.177, 18.68], [9.266, 4.453, 13.408], [9.176, 8.634, 16.577], [7.243, 0.496, 14.858], [7.948, 7.983, 20.192], [5.791, 0.736, 12.7], [9.457, 1.8, 14.128], [6.552, 2.815, 15.512], [1.904, 6.657, 15.442], [1.555, 7.897, 14.074], [1.982, 1.166, 18.125], [0.384, 9.875, 21.42], [6.819, 1.081, 17.616], [1.021, 5.18, 15.411], [8.154, 4.665, 17.544], [2.098, 2.807, 14.242], [4.691, 8.427, 16.094], [0.471, 1.387, 19.128], [4.002, 8.189, 17.596], [4.452, 1.152, 15.31], [5.734, 1.81, 14.38], [9.099, 9.549, 18.174], [7.629, 8.104, 16.171], [8.1, 6.203, 22.05], [0.065, 7.908, 20.003], [0.426, 6.257, 21.793], [3.423, 6.074, 14.975]]}, "structure_after_r2SCAN": {"cell_angstrom": [10.5, 10.5, 31.0], "elements": "Si O O O O Si O Si O O O O O O O O Si O O O O Si Si O Si Si Si Si O O O O O O O O O Si O O O Si Si O O O Si O Si Si Si Si O O Si O O O O O O O Si Si O O Si Si O Si O O Hf O O O Hf O O Hf O Hf Hf Hf O O O Hf Hf Hf O O O O O O O O O O O Hf O Hf Hf O O O Hf Hf O Hf O Hf O O O O O Hf Hf O O O O O Hf O O O O Hf Hf O Hf O O O O O O O Hf Hf O O O Mo O O O O O Mo O Mo O Ba O Mo Ba O O Mo O Mo O O O O O O", "tags": "1111100110011010000000000111011101111111110010011001101101101011000000012121111111212112121212121221222211211111112122222122211122122111222212221111111111111111111111111111", "positions_angstrom": [[1.964, 8.328, 12.474], [6.191, 4.772, 11.814], [9.003, 9.826, 13.056], [2.719, 7.086, 11.754], [4.091, 0.2, 10.468], [8.188, 0.898, 6.99], [1.486, 5.811, 5.342], [2.762, 0.429, 11.377], [0.792, 5.377, 12.232], [5.612, 6.841, 7.338], [10.018, 4.666, 8.601], [7.965, 3.401, 9.947], [2.367, 1.409, 16.961], [2.063, 1.444, 7.962], [8.737, 8.879, 10.63], [3.98, 1.221, 6.013], [5.26, 0.381, 6.584], [0.76, 6.857, 7.657], [5.217, 0.581, 8.184], [10.128, 4.132, 6.094], [8.543, 2.496, 7.317], [6.962, 6.324, 8.137], [1.515, 7.2, 6.251], [6.756, 0.891, 6.178], [4.861, 9.972, 9.292], [2.204, 5.602, 11.396], [8.987, 2.155, 10.321], [8.89, 0.256, 14.371], [9.312, 0.175, 6.016], [2.609, 1.766, 12.181], [8.709, 5.459, 11.162], [3.437, 4.551, 11.754], [3.102, 7.544, 6.464], [0.54, 8.618, 11.769], [5.427, 2.547, 11.086], [2.811, 9.668, 12.418], [6.254, 9.401, 9.916], [9.033, 2.885, 13.087], [1.578, 0.147, 10.253], [10.128, 1.584, 9.324], [6.555, 5.568, 9.486], [6.602, 1.612, 11.734], [1.259, 4.335, 6.055], [4.125, 8.691, 8.599], [1.741, 5.594, 9.858], [7.865, 5.227, 7.271], [2.407, 1.551, 6.331], [9.284, 7.178, 12.854], [9.674, 5.642, 12.449], [0.943, 5.465, 8.478], [9.067, 4.085, 7.35], [7.743, 9.144, 9.347], [10.385, 2.827, 18.37], [0.387, 9.993, 7.881], [9.459, 8.616, 12.058], [9.845, 10.102, 15.528], [1.448, 0.438, 5.635], [7.805, 1.082, 10.778], [7.449, 2.581, 12.856], [7.754, 7.709, 8.569], [9.781, 2.604, 11.677], [8.077, 10.421, 8.336], [7.34, 4.77, 10.637], [4.888, 3.792, 12.037], [0.643, 8.482, 5.698], [5.111, 9.277, 6.259], [0.287, 9.986, 6.257], [4.492, 8.036, 7.142], [2.027, 2.975, 5.598], [0.948, 0.635, 8.882], [1.867, 4.512, 7.558], [4.843, 3.147, 13.56], [9.808, 9.714, 24.286], [4.215, 2.764, 22.22], [5.927, 9.707, 25.772], [9.454, 2.691, 22.142], [2.755, 0.95, 21.927], [6.98, 6.415, 21.481], [9.499, 0.932, 20.244], [5.338, 6.008, 20.348], [5.713, 6.48, 18.364], [8.186, 7.956, 21.906], [1.973, 0.952, 25.383], [5.367, 9.857, 20.347], [8.692, 0.965, 24.002], [6.984, 2.681, 21.959], [11.614, 7.786, 16.427], [7.224, 0.96, 25.396], [10.76, 6.213, 20.471], [4.565, 6.198, 24.292], [6.589, 4.348, 20.172], [3.118, 9.7, 25.81], [4.238, 6.199, 22.145], [5.927, 6.202, 25.773], [9.344, 4.415, 20.254], [3.119, 6.197, 25.81], [4.13, 0.974, 20.482], [8.372, 6.214, 25.824], [3.122, 2.699, 25.809], [11.862, 4.458, 20.289], [5.977, 4.458, 23.808], [1.975, 7.951, 25.387], [5.973, 0.955, 23.811], [1.974, 4.45, 25.386], [5.395, 2.749, 20.542], [9.45, 9.728, 22.182], [5.93, 2.71, 25.765], [10.586, 5.968, 18.418], [10.69, 2.762, 20.444], [2.876, 7.966, 21.664], [3.645, 7.777, 16.916], [8.069, 0.969, 21.668], [6.658, 1.113, 20.05], [2.737, 4.464, 21.812], [11.22, 0.964, 23.799], [4.056, 4.443, 20.267], [11.224, 7.959, 23.803], [5.977, 7.95, 23.814], [11.177, 9.714, 25.757], [7.224, 4.46, 25.398], [9.81, 6.214, 24.291], [4.404, 7.958, 20.237], [8.695, 7.962, 24.006], [8.373, 2.711, 25.818], [8.37, 9.711, 25.815], [3.891, 10.062, 18.363], [8.012, 4.462, 21.691], [6.983, 9.561, 21.526], [3.446, 0.95, 23.995], [11.178, 6.208, 25.764], [1.69, 2.628, 21.906], [9.808, 2.714, 24.287], [4.563, 9.701, 24.293], [4.198, 9.662, 22.19], [10.643, 9.573, 20.385], [8.313, 4.401, 17.404], [11.222, 4.462, 23.802], [3.45, 7.949, 24.002], [8.695, 4.467, 24.007], [3.446, 4.45, 23.996], [4.445, 2.387, 18.5], [11.18, 2.71, 25.759], [7.226, 7.957, 25.4], [4.563, 2.702, 24.288], [10.665, 4.392, 16.01], [6.285, 9.243, 18.61], [9.293, 4.429, 13.501], [10.214, 8.738, 16.791], [7.418, 0.447, 14.984], [9.366, 7.954, 20.309], [5.92, 0.643, 12.809], [9.572, 1.765, 14.152], [6.524, 2.678, 15.711], [2.923, 7.092, 15.248], [1.704, 7.919, 14.028], [3.138, 1.163, 18.448], [1.69, 9.78, 21.738], [7.847, 1.536, 17.642], [2.669, 5.392, 15.368], [10.02, 4.462, 17.574], [2.194, 2.788, 14.405], [6.23, 8.086, 16.149], [1.728, 1.192, 19.751], [5.356, 8.032, 17.558], [4.5, 0.953, 15.32], [5.791, 1.673, 14.508], [10.457, 9.643, 18.331], [8.855, 7.666, 16.945], [9.445, 6.177, 22.189], [1.439, 7.923, 20.151], [1.764, 6.258, 21.957], [4.345, 7.261, 14.271]]}, "run_times": ["melt and quench of 2 cells with the learned potential PET-MAD, 64 runs (172 atoms): 2,215 to 5,011 s each on 4 vCPUs (AMD EPYC, Intel Xeon).", "r²SCAN relaxation, 128 runs (172 atoms): 112 to 2,247 s each on 16 vCPUs (AMD EPYC, Intel Xeon).", "HSE06 single point, 4 runs (172 atoms): 556 to 752 s each on 16 vCPUs (AMD EPYC, Intel Xeon)."]}